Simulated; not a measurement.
{"formula": "AgMg3Se4", "space_group": "Pm-3m", "property": "plasma frequency and Fermi velocity", "method": {"name": "r²SCAN", "program": "The DFT code and BoltzTraP2 26.3.1", "known_error": "In our tests on 28 metals, its plasma frequencies missed the measured ones by 13% in the median and were mostly too high, most of all in the magnets Fe and FeSn, at 1.7 and 2.6 times the measured."}, "notes": ["BoltzTraP2 interpolated the bands from 60 irreducible k-points. The sums over the Fermi surface are at 300 K, without spin–orbit coupling. The plasma frequency is Drude's, unscreened. All electrons are taken to have one mean free path λ, which isn't calculated. Correlations that make electrons heavier are left out."], "structure": {"cell": {"a": 5.477}, "sites": [["Ag", "1a", 0, 0, 0], ["Mg", "3c", 0, 0.5, 0.5], ["Se", "1b", 0.5, 0.5, 0.5], ["Se", "3d", 0.5, 0, 0]], "relaxed_in": "r²SCAN", "starting_structure": "a calculated one, made by putting other elements into a structure from the Materials Project or the Crystallography Open Database and relaxing it with the learned potential PET-OMat"}, "values": {"plasma_frequency_eV": 3.24, "rms_fermi_velocity_1e5_m_per_s": 7.17, "resistivity_times_mean_free_path_1e-16_ohm_m2": 34.2}, "ground_state": {"method": "r²SCAN", "program": "dft", "energy_above_hull_meV_per_atom": 22, "magnetic_order": "none"}, "notes_on_the_results": {"notes": ["On their own k-mesh, these sums have 0.16 states per eV and atom at the Fermi level."]}, "run_times": {"this_property": ["r²SCAN single point with band energies, 2 runs (8 atoms, 7×7×7 k-mesh): 5 s (bands at 28 k-points) and 6 s (bands at 60 k-points) on 4 vCPUs (AMD EPYC).", "r²SCAN single point with band energies (8 atoms, 7×7×7 k-mesh, bands at 320 k-points): 14 s on 16 vCPUs (AMD EPYC).", "BoltzTraP2, band interpolation and Boltzmann transport, 2 runs (8 atoms, 2 bands): 8 s (28 irreducible k-points) and 8 s (60 irreducible k-points) on 4 vCPUs (AMD EPYC).", "Together these used 5.5 vCPU-minutes."]}}